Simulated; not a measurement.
{"formula": "Nb5Pt4Zn", "space_group": "P4/mmm", "property": "Bader charges", "method": {"name": "r²SCAN, with Bader's analysis of the density", "program": "our DFT code", "known_error": "In our tests on over 100 crystals, our DFT code's and VASP's mean charges of an element differed by 0.01 e in the median, and by about 0.3 e at most, in perchlorates, where our DFT code's match a calculation with all the electrons."}, "notes": ["Sites are numbered by element in the order of the structure's list, and are given only where an element's atoms differ by 0.05 e or more.", "A Bader charge is not an oxidation state: in a salt it's usually smaller, and in an alloy it also counts how the atoms share the space.", "Our own script averages the atoms' charges, and gives any maximum of the density on a bond between two like atoms of a non-metal or metalloid to those atoms.", "Electrons between the atoms, as in an electride, count as an atom's unless the density has a maximum there.", "The values leave out spin–orbit coupling."], "structure": {"cell": {"a": 2.807, "c": 20.407}, "sites": [["Nb", "1a", 0, 0, 0], ["Nb", "2g", 0, 0, 0.2015], ["Nb", "2g", 0, 0, 0.4031], ["Pt", "2h", 0.5, 0.5, 0.1008], ["Pt", "2h", 0.5, 0.5, 0.3013], ["Zn", "1d", 0.5, 0.5, 0.5]], "relaxed_in": "r²SCAN", "starting_structure": "a calculated one from the Alexandria database"}, "values": {"mean_charges_e": {"Nb": 1.02, "Pt": -1.12, "Zn": -0.6}, "charges_of_unlike_sites_e": {"Nb1": 1.12, "Nb2": 1.14, "Nb3": 0.85}, "mean_basin_volumes_Å3": {"Nb": 13.8, "Pt": 19.1, "Zn": 15.3}}, "ground_state": {"method": "r²SCAN", "program": "our DFT code", "energy_above_hull_meV_per_atom": 36, "magnetic_order": "none"}, "run_times": {"this_property": ["Our DFT code, r²SCAN single point with Bader charges (10 atoms, 676 k-points): 44 s on 4 vCPUs (Intel Xeon)."]}}